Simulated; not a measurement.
{"formula": "V3CP", "space_group": "Pnma", "property": "relaxed structure and formation energy", "method": {"name": "r²SCAN", "program": "dft", "known_error": "On compounds other than oxides and halides in our tests, it missed measured formation enthalpies by 0.06 eV per atom and volumes by 1.6% on average. Its competing phases and elements may have used any of our builds. Put on one zero, their energies agreed within 0.13 meV per atom in nine of ten, but about one magnetic run in fifty ended in another state."}, "notes": ["A learned potential took the relaxation's first steps, and DFT finished it. No distortion of lower symmetry was looked for, except any that an order of spins or orbitals brings, so the crystal may be unstable against one.", "The hull is built from a list of measured and predicted phases of these elements, in the same method. Most of those were relaxed by a learned potential and then loosely by DFT, which in a few left the potential's cell as it was.", "In our tests the cohesive energies of 22 transition metals missed by 0.4 eV per atom on average, and a compound carries its elements' errors in proportion.", "The states at the Fermi level are averaged over about 0.1 eV.", "A label such as V1 counts that element's sites, in the structure's order.", "The formation energy is relative to bcc V, graphite and black P (measured enthalpies usually start from red P or else from white P, which lies higher)."], "values": {"formation_energy_eV_per_atom": -0.788, "energy_above_hull_meV_per_atom": 15, "cohesive_energy_eV_per_atom": 5.79, "band_gap_eV": 0.0, "states_at_fermi_level_per_eV_per_atom": 0.65, "unenhanced_sommerfeld_coefficient_mJ_per_K2_per_mol_of_atoms": 1.54, "density_g_per_cm3": 5.88, "volume_Å3_per_atom": 11.06, "magnetic_order": "none", "dimensions_of_bonding": 3, "is_polar": false, "nearest_neighbours_Å": {"V–C": 1.95, "V–P": 2.4}, "neighbours": {"V1": "3 C (1 at 1.98 and 2 at 2.03 Å), 2 P at 2.48 and 2.70 Å and 11 V at 2.73 to 3.07 Å", "V2": "2 C at 2.08 Å (95° apart), 3 P (2 at 2.40 and 1 at 2.63 Å) and 11 V at 2.63 to 3.20 Å", "V3": "1 C at 1.95 Å, 4 P (2 at 2.43 and 2 at 2.44 Å) and 10 V at 2.77 to 3.20 Å", "C": "6 V at 1.95 to 2.08 Å", "P": "9 V at 2.40 to 2.70 Å"}, "lowest_mixture_of_other_formulas": [{"formula": "V18C2P9", "space_group": "Pmma", "share_of_atoms": 0.611, "formation_energy_eV_per_atom": -0.889, "structure_is_from": "the Materials Project"}, {"formula": "V6C5", "space_group": "P3_112", "share_of_atoms": 0.347, "formation_energy_eV_per_atom": -0.662, "structure_is_from": "the Materials Project"}, {"formula": "V3P", "space_group": "P4_2/n", "share_of_atoms": 0.042, "formation_energy_eV_per_atom": -0.735, "structure_is_from": "the Materials Project"}], "energy_above_that_mixture_meV_per_atom": 15}, "structure": {"cell": {"a": 6.582, "b": 3.07, "c": 10.947}, "sites": [["V", "4c", 0.0235, 0.25, 0.1067], ["V", "4c", 0.1603, 0.25, 0.5144], ["V", "4c", 0.3014, 0.25, 0.7888], ["C", "4c", 0.1594, 0.25, 0.9449], ["P", "4c", 0.4164, 0.25, 0.1764]], "relaxed_in": "r²SCAN", "before_relaxation": {"source": "a calculated one from the Alexandria database", "space_group": "Pnma", "cell": {"a": 6.649, "b": 3.084, "c": 10.985}, "sites": [["V", "4c", 0.021, 0.25, 0.1063], ["V", "4c", 0.1611, 0.25, 0.5137], ["V", "4c", 0.3029, 0.25, 0.789], ["C", "4c", 0.1603, 0.25, 0.9454], ["P", "4c", 0.4153, 0.25, 0.1764]]}}, "notes_on_the_results": {"notes": ["Through its 3 C and 2 P, V1 shares edges with 9 V, and corners with 13 V (V–C/P–V 98 to 178°). Through its 2 C and 3 P, V2 shares edges with 11 V, and corners with 12 V (V–C/P–V 111 to 175°). Through its 1 C and 4 P, V3 shares edges with 12 V, and corners with 13 V (V–C/P–V 131 to 178°).", "Another structure of this formula, one from the Materials Project in space group Cmcm, lies 4 meV per atom below the crystal, which counts as a tie, and has nearly the same volume.", "No lower state came from starting with parallel or opposed spins."]}, "run_times": {"relaxation_and_ground_state": ["The learned potential PET-OMat, first guess at the structure, which DFT may not use (20 atoms): 13 s on 4 vCPUs (AMD EPYC).", "r²SCAN single point, 2 runs (20 atoms): 13 s (144 k-points, light settings) and 23 s (48 k-points, spin-polarised) on 4 vCPUs (AMD EPYC).", "r²SCAN single point, 17 runs (20 atoms): from 8 s to 39 s (both of those: 144 k-points, spin-polarised, light settings) on 16 vCPUs, summing to 4.4 min.", "r²SCAN relaxation (20 atoms, 180 k-points, 8 steps): 19 s on 16 vCPUs (AMD EPYC).", "r²SCAN single point with band energies (20 atoms, 198 k-points, bands at 197 k-points): 17 s on 16 vCPUs (AMD EPYC).", "Together these used 84 vCPU-minutes."]}}